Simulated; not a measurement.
{"formula": "Ba3Mg2Bi4", "space_group": "C2/m", "property": "relaxed structure and formation energy", "method": {"name": "r²SCAN+rVV10", "program": "dft"}, "notes": ["A learned potential took the relaxation's first steps, and DFT finished it. No distortion of lower symmetry was looked for, except any that an order of spins or orbitals brings, so the crystal may be unstable against one.", "The hull is built from a list of measured and predicted phases of these elements, in the same method. Most of those were relaxed by a learned potential and then loosely by DFT, which in a few left the potential's cell as it was.", "Without spin–orbit coupling, which lowers free atoms of Tl, Pb, Bi and Po, the cohesive energy is too high.", "The states at the Fermi level are averaged over about 0.1 eV.", "A label such as Ba1 counts that element's sites, in the structure's order.", "The formation energy is relative to bcc Ba, hcp Mg and rhombohedral Bi.", "Our list of phases has no other structure of this formula, so none was compared."], "structure": {"cell": {"a": 18.248, "b": 4.928, "c": 7.963, "beta": 111.98}, "sites": [["Ba", "2a", 0, 0, 0], ["Ba", "4i", 0.1395, 0, 0.5772], ["Mg", "4i", 0.323, 0, 0.0231], ["Bi", "4i", 0.2077, 0, 0.2002], ["Bi", "4i", 0.4918, 0, 0.3048]], "relaxed_in": "r²SCAN+rVV10", "before_relaxation": {"source": "a calculated one, made by putting other elements into a structure from the Materials Project or the Crystallography Open Database and relaxing it with the learned potential PET-OMat", "space_group": "C2/m", "cell": {"a": 18.464, "b": 5.037, "c": 7.993, "beta": 112.14}, "sites": [["Ba", "2a", 0, 0, 0], ["Ba", "4i", 0.1392, 0, 0.5852], ["Mg", "4i", 0.3241, 0, 0.024], ["Bi", "4i", 0.2076, 0, 0.2003], ["Bi", "4i", 0.4939, 0, 0.3047]]}}, "values": {"formation_energy_eV_per_atom": -0.929, "energy_above_hull_meV_per_atom": 5, "cohesive_energy_eV_per_atom": 3.21, "band_gap_eV": 0.0, "states_at_fermi_level_per_eV_per_atom": 0.13, "unenhanced_sommerfeld_coefficient_mJ_per_K2_per_mol_of_atoms": 0.31, "density_g_per_cm3": 6.48, "volume_Å3_per_atom": 36.89, "magnetic_order": "none", "formation_energy_with_spin_orbit_eV_per_atom": -0.919, "band_gap_with_spin_orbit_eV": 0.0, "states_at_fermi_level_with_spin_orbit_per_eV_per_atom": 0.11, "dimensions_of_bonding": 3, "is_polar": false, "nearest_neighbours_Å": {"Mg–Bi": 2.94, "Bi–Bi": 3.01, "Ba–Bi": 3.5}, "neighbours": {"Ba1": "6 Bi (4 at 3.50 and 2 at 3.52 Å) [octahedron]", "Ba2": "7 Bi at 3.64 to 3.79 Å and 3 Mg (1 at 3.86 and 2 at 3.88 Å)", "Mg": "4 Bi (1 at 2.94, 2 at 2.97 and 1 at 3.06 Å), 2 Mg at 3.55 Å and 3 Ba (1 at 3.86 and 2 at 3.88 Å)", "Bi1": "3 Mg (1 at 2.94 and 2 at 2.97 Å) and 4 Ba (1 at 3.52, 2 at 3.64 and 1 at 3.65 Å)", "Bi2": "1 Bi at 3.01 Å, 1 Mg at 3.06 Å and 6 Ba (2 at 3.50, 2 at 3.70 and 2 at 3.79 Å)"}, "lowest_mixture_of_other_formulas": [{"formula": "Ba2MgBi2", "space_group": "Ibam", "share_of_atoms": 0.556, "formation_energy_eV_per_atom": -1.025, "structure_is_by_analogy": true}, {"formula": "BaMgBi2", "space_group": "Imm2", "share_of_atoms": 0.444, "formation_energy_eV_per_atom": -0.819, "structure_is_from": "our own calculations"}], "energy_above_that_mixture_meV_per_atom": 5}, "notes_on_the_results": {"notes": ["The values with spin–orbit coupling rest on a further run, with no atom moved. All the others leave it out. The coupling's change in the states at the Fermi level is only rough, above all near a band's edge, since its tetrahedra aren't corrected for the bands' curvature.", "The relaxed crystal is itself among the listed phases, one from OQMD.", "No moments survive from a start with parallel spins.", "It has no gap, as the valence and conduction bands overlap, by at least 0.27 eV.", "With spin–orbit coupling it has no gap, as the valence and conduction bands overlap by at least 0.20 eV. Without it there is none, as they overlap by at least 0.27 eV. The two overlaps come from different k-points, so a change in them needn't all be the coupling's."], "on_the_method": {"known_error": "On compounds with a large volume per atom in our tests, it missed measured formation enthalpies by 0.06 eV per atom and volumes by 1.7% on average. Its competing phases and elements may have used any of our builds. Put on one zero, their energies agreed within 0.13 meV per atom in nine of ten, but about one magnetic run in fifty ended in another state."}}, "run_times": {"relaxation_and_ground_state": ["The learned potential PET-MAD, first guess at the structure, which DFT may not use (9 atoms): 10 s on 4 vCPUs (Intel Xeon).", "r²SCAN+rVV10 single point, 2 runs (9 atoms): 14 s (120 k-points, light settings) and 17 s (36 k-points, spin-polarised) on 4 vCPUs (AMD EPYC).", "r²SCAN+rVV10 single point (9 atoms, 120 k-points, spin-polarised, light settings): 8 s on 16 vCPUs (AMD EPYC).", "r²SCAN+rVV10 relaxation, 2 runs (9 atoms): 13 s (300 k-points, 2 steps) and 17 s (135 k-points, 7 steps) on 16 vCPUs (AMD EPYC).", "r²SCAN+rVV10 single point with band energies, 3 runs (9 atoms, 135 k-points): from 9 s (bands at 25 k-points) to 15 s (bands at 204 k-points) on 16 vCPUs (AMD EPYC), summing to 34 s.", "r²SCAN+rVV10 single point with density of states (9 atoms, 72 k-points, 576-point k-mesh for the density of states): 14 s on 16 vCPUs (AMD EPYC).", "r²SCAN+rVV10+SOC single point with density of states (9 atoms, 72 k-points, 576-point k-mesh for the density of states): 46 s on 16 vCPUs (AMD EPYC).", "r²SCAN+rVV10+SOC single point with band energies (9 atoms, 72 k-points, bands at 14 k-points): 16 s on 16 vCPUs (AMD EPYC).", "Together these used 42 vCPU-minutes."]}}